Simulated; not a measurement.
{"material": "amorphous Ge₁₅Sb₁₀Te₇₅", "family": "selector and phase-change alloys", "design": {"base": "Te", "second": "Sb", "second_percent": 10, "third": "Ge", "third_percent": 15, "fourth": null, "fourth_percent": 0}, "nominal_atomic_percent": {"Ge": 15.0, "Sb": 10.0, "Te": 75.0}, "method": "A learned potential (a NEP) cooled 6 melts of about 100 atoms (starting temperature 1200 K) at 0.7 K/ps, under 0.3 GPa, and another, PET-MAD, annealed them. r²SCAN+rVV10 then relaxed each glass's atoms and volume at 0 K. The melts were cooled under a load, which was chosen to bring six trial glasses near their measured densities. So fast a quench leaves more disorder than a real glass has, and the composition may really crystallise or unmix. VASP then calculated the cells in r²SCAN+rVV10 at one k-point, without spin. A cell counts as relaxed if no force is over 0.15 eV/Å. A learned potential proposes how the ions follow a strain or a field, and directions in which it slides are pinned. That can leave one cell's modulus a fifth too high. The moduli are Voigt's averages, an upper bound. Neighbours are counted within 0.4 Å of the sum of their covalent radii but not across four-membered rings, and their means are over the atoms. The mean bond length averages each kind of bond's median. The formation energy is from the elements' crystals and molecules, whose runs had their own cutoff and k-meshes, with no correction. The electrons' responses are plain r²SCAN's. The spectrum is of independent electrons on a finer mesh, with the empty bands raised by HSE06's shift. Tauc's line is fitted where α is 100,000 to 400,000 per cm. The index is at 1550 nm, from that spectrum alone. The index leaves out the defects' absorption, below the Tauc gap or under 0.25 eV in r²SCAN. A nearly gapless cell's index can be a fifth from the others'.", "check_against_measurements": {"summary": "Against measurements on chalcogenide films and glasses, this method's mean error, and its root-mean-square error in a change, were: density 3% low and 4% (32 cases, and 1 with no value); Young's modulus 14% low and 20% (32 cases); index 7% high and 11% (18 cases); dielectric constant κ 4% high and 24% (8 cases, and 2 with no value); Tauc gap 22% low and 29% (27 cases). Over amorphous materials of all sorts, they were 1% high and 2% for 50 bond lengths, and 1% high and 13% for 53 coordination numbers. Between like materials the Tauc gap did no better than predicting no change. There were too few cases to judge dielectric constant κ. No formation energy or thermal conductivity was compared.", "properties": {"density": {"bar": "met", "least_change_taken_as_resolved": "10%"}, "Young's modulus": {"bar": "missed, with an error in a change of 20%, against a bar of 13% and 44% for predicting no change", "least_change_taken_as_resolved": "22%"}, "refractive index": {"bar": "missed, with an error in a change of 11%, against a bar of 3.5% and 22% for predicting no change", "least_change_taken_as_resolved": "13%"}, "mean bond length": {"bar": "missed, with an error in a change of 2.7% among films, against a bar of 2% and 22% for predicting no change", "least_change_taken_as_resolved": "4%"}, "mean coordination number": {"bar": "missed, with an error in a change of 13% (15% among films), against a bar of 10% and 69% for predicting no change", "least_change_taken_as_resolved": "17%"}}, "failed": {"Tauc gap, between like materials": "an error in a change of 29%, against a bar of 9% and 24% for predicting no change"}}, "remarks": ["Tauc's line is fitted to the cells' mean r²SCAN spectrum of independent electrons, raised by that much, where α is 100,000 to 400,000 cm⁻¹."], "density_g_per_cm3": {"mean": 5.668, "standard_error": 0.009, "cells": 6}, "youngs_modulus_gpa": {"mean": 21.746, "standard_error": 0.769, "cells": 6}, "refractive_index": {"mean": 4.806, "standard_error": 0.079, "cells": 4}, "tauc_gap_ev": {"mean": 0.513, "standard_error": 0.013, "cells": 4}, "mean_coordination": {"mean": 2.563, "standard_error": 0.026, "cells": 6}, "mean_bond_length_angstrom": {"mean": 2.781, "standard_error": 0.004, "cells": 6}, "formation_energy_ev_per_atom": {"mean": 0.058, "standard_error": 0.003, "cells": 6}, "reuss_lower_bound_on_youngs_modulus_gpa": 19.83, "neighbours": {"Ge": {"Ge": {"number": 0.044, "median_distance_angstrom": 2.486}, "Te": {"number": 3.611, "median_distance_angstrom": 2.65}}, "Sb": {"Te": {"number": 3.317, "median_distance_angstrom": 2.919}}, "Te": {"Ge": {"number": 0.722, "median_distance_angstrom": 2.65}, "Sb": {"number": 0.442, "median_distance_angstrom": 2.919}, "Te": {"number": 1.076, "median_distance_angstrom": 2.847}}}, "spectrum": {"note": "Near and below the gap it includes the defect states that so fast a quench leaves.", "photon_energy_ev": [0.5, 1.0, 1.5, 2.0, 2.5, 3.0, 3.5], "epsilon_2": [17.133, 9.765, 15.858, 19.691, 20.182, 17.027, 13.562]}, "notes_on_the_results": {"remarks": ["Cell 1 gave no response to a field. Its gap in r²SCAN is under 0.25 eV, which is too narrow for a finite field.", "Cell 2 gave no response to a field. Its gap in r²SCAN is under 0.25 eV, which is too narrow for a finite field.", "Cell 3 gave no response to a field. Its gap in r²SCAN is under 0.25 eV, which is too narrow for a finite field.", "Cell 4 gave no response to a field. Its gap in r²SCAN is under 0.25 eV, which is too narrow for a finite field.", "HSE06's highest filled and lowest empty levels at Γ, which may be a defect's, lie 0.25, 0.30, 0.31, 0.35 eV apart in the cells. It puts the six levels on each side of the gap 0.27 eV further apart, on average, than r²SCAN does.", "The cells' own indices are 4.767, 4.846, 4.992, 4.612, and those cells' mean density is 5.663 g/cm³.", "These cells' mean spectrum absorbs at the index's wavelength (α is about 60,000 cm⁻¹), so that figure is the real part."]}, "run_times": ["melt and quench on a learned NEP in LAMMPS, and an anneal on PET-MAD-S 1.6, 6 runs (100 atoms): 997 to 1,146 s each on 4 vCPUs (AMD EPYC).", "r²SCAN+rVV10 relaxation in VASP, 6 runs (100 atoms): 805 to 3,038 s each on 16 vCPUs (AMD EPYC).", "a step, with no result, 4 runs: 75 to 145 s each on 16 vCPUs (AMD EPYC, Intel Xeon).", "r²SCAN+rVV10 elastic constants in VASP, 6 runs (100 atoms): 1,073 to 1,775 s each on 16 vCPUs (AMD EPYC, Intel Xeon).", "HSE06 levels in VASP, 4 runs (100 atoms): 260 to 414 s each on 16 vCPUs (AMD EPYC).", "r²SCAN optical spectrum in VASP, 4 runs (100 atoms): 587 to 1,019 s each on 16 vCPUs (AMD EPYC, Intel Xeon)."]}